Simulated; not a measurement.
{"material": "Pm-3m LuPd(100) on Pbcn V₂C(111)", "family": "joints between two conductors", "design": {"substrate": "V2C", "film": "LuPd", "fit": 1}, "method": "One abrupt interface between two stoichiometric slabs in vacuum, at 0 K, with the film strained to the substrate. Indices are on the axes of each space group's standard setting. Each crystal was relaxed beforehand in r²SCAN+rVV10 in VASP. The learned potential PET-MAD ranked its faces and endings, and with D3 chose the arrangement, and but for magnetic metals and some other magnets set the film's thinning and inner displacements and each slab's far face, which DFT holds as they are. r²SCAN+rVV10 in our DFT code (PAW, 480 eV, dipole correction) relaxed up to 6 Å on each side of the interface, and the same atoms of each slab alone, for up to three pairs of endings. The values are those of the pair with the highest work of separation less the cost of its two cuts, which is the potential's less what the bare slabs gain in DFT.", "check_against_measurements": {"summary": "The works were compared with published values for 30 pairs. The 6 pairs of solid elements, whose values rest on estimated surface energies, were 0.27 J/m² off (root mean square), but the 24 of a metal on a carbide, nitride or boride, mostly measured as liquid drops and then raised by 28% (the median by which the solid metals' calculated surface energies exceed their liquids' measured surface tensions), were 1.3 J/m² too high on average, and their differences hardly beat predicting none (1.15 against 1.26 J/m²). The work functions of 41 faces, nearly all of elements, were 0.31 eV off, and 0.11 eV too low on average. Works between other compounds, and the distance, are unchecked. About a fifth of the library was added after this comparison: most of its magnets, ordered alloys and semimetals, every crystal of over 24 atoms, and those with Pr, Nd or a noble gas.", "properties": {"work of separation": {"bar": "missed, with an error in a change of 1.18 J/m², against a bar of 0.45 and 1.44 for predicting no change", "least_change_taken_as_resolved": "1.45 J/m²"}, "contact potential": {"bar": "missed, with an error in a change of 0.41 eV, against a bar of 0.30 and 0.82 for predicting no change", "least_change_taken_as_resolved": "0.45 eV"}}}, "known_limit": "Where our DFT code holds a lanthanide's 4f shell in the core, it uses pslibrary's PAW files with an added f projector. That projector was set by agreement with VASP, so a repeat in VASP isn't wholly independent.", "warnings": ["The 4f electrons of Lu are held in the core, as for a trivalent atom, by pslibrary's PAW files with an added f projector that was set by agreement with VASP.", "Nothing tests how far the two crystals would react in time, or whether this interface could be grown. Other faces, endings or oxygen contents can give very different values."], "substrate": {"formula": "V2C", "space_group": "Pbcn", "lattice_lengths_A": [4.504, 5.737, 4.997], "face": "(111)", "cells_in_the_ending": 1, "outer_planes_before_relaxing": "V, V₂ at 0.6 Å, VC₂ at 1.0 Å, VC₂ at 1.6 Å (the cut goes through a plane of V₂, and leaves it partly filled, with V)", "on_the_relaxed_bare_face": "each element's outermost atom lies at a depth of 0.0 Å for V and 0.6 Å for C", "bare_work_function_eV": 3.67}, "film": {"formula": "LuPd", "space_group": "Pm-3m", "lattice_lengths_A": [3.395, 3.395, 3.395], "face": "(100)", "cells_in_the_ending": 1, "outer_planes_before_relaxing": "Lu, Pd at 1.7 Å", "on_the_relaxed_bare_face": "each element's outermost atom lies at a depth of 0.0 Å for Lu and 1.5 Å for Pd", "note": "The lattice lengths are the unstrained crystal's, and the bare levels the strained film's.", "bare_work_function_eV": 3.78}, "fit": "4 cells of LuPd(100) on 1 of V₂C(111), with [001] along [10-1], in 44.7 Å² and 80 atoms; the film is strained by +1.1% and −4.2% in the plane and +2.2% along its normal", "values": {"work_of_separation_J_per_m2": 3.48, "shortest_distance_across_A": 2.34, "contact_potential_eV": 0.11}, "standard_errors": {}, "definitions": {"work_of_separation_J_per_m2": "The energy to part the interface into two relaxed slabs, with the film still strained.", "shortest_distance_across_A": "The shortest distance between an atom of the substrate and one of the film.", "contact_potential_eV": "The film's work function less the substrate's, on the bare faces that join."}, "search": ["the learned potential PET-MAD, with D3's dispersion, relaxed 48 placings of 6 pairs of endings, and has a work of separation of 3.92 J/m² for this one", "V₂C ends, before relaxing and in one cell of its face, in V, V₂ at 0.6 Å, VC₂ at 1.0 Å, VC₂ at 1.6 Å (the cut goes through a plane of V₂, and leaves it partly filled, with V)", "LuPd ends, before relaxing and in one cell of its face, in Lu, Pd at 1.7 Å"], "other_endings": ["in the same DFT with V₂C ending in V₂, VC₂ at 0.5 Å, VC₂ at 1.1 Å, V₂ at 1.5 Å, which ranks 0.16 J/m² behind: contact potential −0.35 eV and work of separation 3.44 J/m², with a bare work function of 4.13 eV for V₂C and Lu–C nearest across (its joined cell's furthest atom, of Lu, moved 1.02 Å; less sure, for the start of a reaction or of mixing)", "in the same DFT with V₂C ending in V₂, V₂ at 0.9 Å, VC₂ at 1.3 Å, VC₂ at 1.9 Å, which ranks 0.31 J/m² behind: contact potential −0.03 eV and work of separation 3.30 J/m², with a bare work function of 3.80 eV for V₂C and Lu–C nearest across (its joined cell's furthest atom, of V, moved 0.74 Å)"], "bonding": "shortest distance across 2.34 Å (Lu–C, the film's atom first); contacts within 1.17 times their covalent radii and 0.7 Å of both atoms' shortest: Lu–C 6.7 per nm² at 2.34–2.60 Å, Lu–V 22.4 per nm² at 2.83–3.41 Å, Pd–V 2.2 per nm² at 3.07 Å", "structure": {"cell_A": [[6.727, 0.0, 0.0], [-3.015, 6.641, 0.0], [0.0, 0.0, 38.4]], "symbols": "V V V C C V V C C V V V V V V C C V V C C V V V V V V C C V V C C V V V V V V C C V V C C V V V Pd Lu Pd Lu Pd Lu Pd Lu Pd Lu Pd Lu Pd Lu Pd Lu Pd Lu Pd Lu Pd Lu Pd Lu Pd Lu Pd Lu Pd Lu Pd Lu", "substrate_atoms": 48, "positions_from_the_learned_potential_A": [[2.18, 1.67, 7.0], [4.89, 1.34, 7.55], [3.94, 6.11, 7.77], [3.53, 2.84, 7.64], [2.0, 6.0, 7.66], [0.05, 5.94, 8.12], [2.07, 4.12, 8.3], [1.64, 0.67, 8.52], [0.09, 3.96, 8.37], [4.86, 3.93, 8.72], [0.19, 2.04, 8.94], [3.03, 1.8, 9.46], [5.09, 0.01, 9.72], [-1.84, 6.39, 10.21], [0.25, 4.51, 10.4], [-0.23, 1.11, 10.67], [-1.73, 4.42, 10.66], [3.01, 4.25, 10.81], [5.12, 2.49, 11.2], [1.63, 5.63, 11.37], [3.14, 2.32, 11.39], [1.16, 2.24, 11.6], [3.23, 0.34, 11.84], [6.06, 0.07, 12.31], [-1.62, 4.98, 12.6], [1.18, 4.7, 13.06], [3.26, 2.8, 13.31], [-0.22, 6.06, 13.55], [1.28, 2.72, 13.53], [-0.7, 2.55, 13.72], [1.41, 0.79, 14.1], [4.67, 3.94, 14.24], [6.15, 0.63, 14.26], [4.18, 0.54, 14.52], [3.26, 5.29, 14.67], [-0.65, 5.02, 15.2], [1.36, 3.27, 15.46], [4.23, 2.99, 15.97], [-0.43, 1.11, 16.24], [2.77, 4.37, 16.32], [4.32, 1.06, 16.53], [2.35, 0.88, 16.66], [1.35, 5.73, 16.81], [0.92, 2.26, 17.18], [-0.59, 5.64, 17.34], [4.14, 5.58, 17.14], [-0.53, 3.63, 17.48], [2.35, 3.4, 17.9], [2.73, 6.62, 31.4], [0.97, 4.96, 29.89], [2.74, 6.63, 28.09], [0.97, 4.97, 26.38], [2.74, 6.63, 24.65], [1.01, 4.93, 22.93], [5.72, 0.03, 21.32], [0.79, 5.09, 19.62], [-0.63, 6.62, 31.4], [4.33, 4.96, 29.89], [-0.63, 6.63, 28.09], [4.33, 4.97, 26.38], [-0.63, 6.63, 24.65], [4.36, 4.96, 23.02], [-0.66, 6.64, 21.39], [4.21, 4.78, 19.85], [-0.8, 3.3, 31.4], [4.16, 1.64, 29.89], [-0.8, 3.31, 28.09], [4.16, 1.65, 26.38], [-0.8, 3.31, 24.65], [4.13, 1.7, 22.81], [-0.73, 3.11, 21.05], [4.37, 1.54, 18.95], [2.56, 3.3, 31.4], [0.79, 1.64, 29.89], [2.56, 3.31, 28.09], [0.79, 1.65, 26.38], [2.56, 3.31, 24.65], [0.76, 1.66, 22.94], [2.39, 3.1, 20.99], [0.85, 1.35, 19.35]], "relaxed_positions_A": [[2.18, 1.67, 7.0], [4.89, 1.34, 7.55], [3.94, 6.11, 7.77], [3.53, 2.84, 7.64], [2.0, 6.0, 7.66], [0.05, 5.94, 8.12], [2.07, 4.12, 8.3], [1.64, 0.67, 8.52], [0.09, 3.96, 8.37], [4.86, 3.93, 8.72], [0.19, 2.04, 8.94], [3.03, 1.8, 9.46], [5.09, 0.01, 9.72], [-1.84, 6.39, 10.21], [0.25, 4.51, 10.4], [-0.23, 1.11, 10.67], [-1.73, 4.42, 10.66], [3.01, 4.25, 10.81], [5.12, 2.49, 11.2], [1.63, 5.63, 11.37], [3.14, 2.32, 11.39], [1.16, 2.24, 11.6], [3.23, 0.34, 11.84], [6.06, 0.07, 12.31], [-1.62, 4.98, 12.61], [1.19, 4.71, 13.09], [3.28, 2.79, 13.32], [-0.22, 6.05, 13.57], [1.29, 2.72, 13.53], [-0.69, 2.56, 13.71], [1.41, 0.79, 14.1], [4.68, 3.95, 14.25], [6.16, 0.64, 14.27], [4.17, 0.55, 14.53], [3.24, 5.3, 14.69], [-0.63, 5.02, 15.22], [1.4, 3.26, 15.46], [4.24, 2.99, 15.94], [-0.43, 1.12, 16.23], [2.8, 4.35, 16.36], [4.35, 1.06, 16.54], [2.38, 0.87, 16.68], [1.41, 5.74, 16.83], [0.93, 2.24, 17.21], [-0.53, 5.64, 17.42], [4.21, 5.5, 17.16], [-0.5, 3.62, 17.44], [2.34, 3.36, 17.92], [2.69, 6.59, 31.38], [0.92, 4.93, 29.88], [2.69, 6.59, 28.08], [0.93, 4.93, 26.37], [2.69, 6.59, 24.63], [0.97, 4.9, 22.93], [5.67, 0.03, 21.3], [0.73, 5.06, 19.61], [-0.67, 6.59, 31.38], [4.29, 4.93, 29.88], [-0.67, 6.59, 28.08], [4.29, 4.93, 26.37], [-0.67, 6.59, 24.63], [4.31, 4.93, 23.03], [-0.7, 6.59, 21.44], [4.15, 4.77, 19.89], [-0.85, 3.27, 31.38], [4.11, 1.61, 29.88], [-0.85, 3.27, 28.08], [4.12, 1.61, 26.37], [-0.84, 3.27, 24.63], [4.08, 1.66, 22.83], [-0.76, 3.1, 21.06], [4.39, 1.57, 18.95], [2.52, 3.27, 31.38], [0.75, 1.61, 29.88], [2.52, 3.27, 28.08], [0.75, 1.61, 26.37], [2.52, 3.27, 24.63], [0.72, 1.62, 22.95], [2.36, 3.07, 20.98], [0.86, 1.33, 19.37]], "largest_force_eV_per_A": 0.051}, "run_times": ["structure search with the learned potential PET-MAD and D3 (80 atoms): 173 s on 16 vCPUs (Intel Xeon).", "r²SCAN+rVV10 relaxation of a slab in our DFT code, 4 runs (32 to 80 atoms): 149 to 1,290 s each on 16 vCPUs (AMD EPYC).", "r²SCAN+rVV10 single point of a slab in our DFT code, 4 runs (32 to 80 atoms): 140 to 767 s each on 16 vCPUs (AMD EPYC, Intel Xeon).", "r²SCAN+rVV10 relaxation of a slab in our DFT code, 3 runs (48 atoms): 86 to 150 s each on 16 vCPUs (AMD EPYC, Intel Xeon).", "r²SCAN+rVV10 single point of a slab in our DFT code, 3 runs (48 atoms): 42 to 77 s each on 16 vCPUs (AMD EPYC)."]}